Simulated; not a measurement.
{"formula": "Ce3Pb3Sn4", "space_group": "Cmmm", "property": "Mössbauer parameters", "of": {"nucleus": "119Sn"}, "method": {"name": "r²SCAN", "program": "dft", "known_error": "In our tests its isomer shifts missed 27 measured ones by 0.12 mm/s on average, and its splittings were typically a quarter off, and too large for tin(II)."}, "notes": ["The parameters are for atoms at rest. Velocities are for the γ ray of 23.87 keV. The splitting has the sign of eQVzz, for the excited level's tabulated quadrupole moment Q of −132 mb (Stone, IAEA, INDC(NDS)-0833, 2021). A site's number counts its element's sites in the structure's order.", "The hyperfine field rests on the calculated magnetic order, leaves out its orbital and dipolar parts, and isn't given as a value. At Sb in Pd₂MnSb it was 15% too large (Phys. Rev. C 13, OSTI 7362589).", "The isomer shift is against CaSnO₃ or SnO₂, from the density at the nucleus by a straight line that is fitted to the measured shifts of 27 sites. How well it ranks similar crystals hasn't been tested.", "Spin–orbit coupling is left out, which can move the gradients at and beside Ce, Pb and Sn. In our tests it moved some heavy elements' by next to nothing, and Bi's in Bi₂Se₃ by over half.", "The gradients are those of the magnetic state, whose order, uneven filling of the orbitals or slight distortion can give a site a gradient or an asymmetry that the structure's symmetry forbids.", "The remaining notes are on the crystal's structure and ground state.", "r²SCAN leaves the 4f electron of trivalent Ce at the Fermi level, which can make an insulator a metal. A partly filled 4f shell has several states in r²SCAN, and a calculation can end in one that is up to 0.1 eV per atom above the lowest.", "r²SCAN can give a metal moments that are too large, or that the real one lacks, and can choose the wrong order."], "caution": "The crystal's structure or ground state is in some doubt; see the notes after the results.", "values": {"sites": {"Sn1": {"isomer_shift_mm_per_s": 2.35, "quadrupole_splitting_mm_per_s": -1.76, "Vzz_1e21_V_per_m2": 20.1, "asymmetry": 0.58, "Vzz_axis": "along c", "contact_hyperfine_field_T": null}, "Sn2": {"isomer_shift_mm_per_s": 2.2, "quadrupole_splitting_mm_per_s": 1.73, "Vzz_1e21_V_per_m2": -19.3, "asymmetry": 0.73, "Vzz_axis": "along c", "contact_hyperfine_field_T": null}}, "mean_isomer_shift_mm_per_s": 2.28}, "structure": {"cell": {"a": 4.553, "b": 26.406, "c": 4.78}, "sites": [["Ce", "2a", 0, 0, 0], ["Ce", "4i", 0, 0.1864, 0], ["Pb", "2c", 0.5, 0, 0.5], ["Pb", "4j", 0, 0.0974, 0.5], ["Sn", "4i", 0, 0.4056, 0], ["Sn", "4j", 0, 0.2875, 0.5]], "relaxed_in": "r²SCAN", "starting_structure": "a calculated one from the Open Quantum Materials Database"}, "ground_state": {"method": "r²SCAN", "program": "dft", "energy_above_hull_meV_per_atom": 5, "magnetic_order": "ferrimagnetic", "kind_of_order_is_decided_in_this_method": false}, "notes_on_the_results": {"notes": ["At Sn1 the calculation gives a contact hyperfine field of −1.9 T, counted as positive along the crystal's net spin moment.", "At Sn2 the calculation gives a contact hyperfine field of −9.3 T, counted as positive along the crystal's net spin moment.", "By Löwdin's projections, Sn1's valence shell holds 1.48 s and 2.57 p electrons, of which the p orbital along the axis of Vzz holds 0.72 electrons, and the two across it 0.92 each on average; Sn2's valence shell holds 1.45 s and 2.72 p electrons, of which the p orbital along the axis of Vzz holds 1.08 electrons, and the two across it 0.82 each on average. These counts move charge from anions to cations, so they compare only between sites with like neighbours, and to about 0.03 electron. In our tests such counts followed large changes of a gradient, but not always those of about 10%. In a few test crystals an s electron was worth about +3.6 mm/s of shift, and a p electron −0.4.", "The remaining notes are on the crystal's structure and ground state.", "The magnetic order is undecided, since the lowest states are too close to rank with confidence."]}, "run_times": {"this_property": ["r²SCAN single point with electric field gradients, 2 runs (10 atoms, spin-polarised): 4.2 min (630 k-points) and 12 min (1,440 k-points) on 16 vCPUs (Intel Xeon).", "r²SCAN single point (10 atoms, 480 k-points, spin-polarised): 2.1 min on 16 vCPUs (AMD EPYC).", "Together these used 5.0 vCPU-hours."]}}